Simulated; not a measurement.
{"fragment": "CH3", "formula": "CH3", "covered_by": "dmbd*, 2 in the cell, or 1.2 a nm²", "abbreviations": {"dmbd": "2,3-dimethylbutadiene, C6H10"}, "face": "Ru(10-15)", "about": "Part of a network of reactions for the thermal atomic layer deposition of Ru on itself. The slab was cut from the crystal at rev-vdW-DF2's lattice (a = 2.711, c = 4.276 Å), and is 7.2 Å thick, with its lowest 50% of atoms held. It has narrow (0001) terraces, between steps of both close-packed sorts. In rev-vdW-DF2's tests of this slab with Cl, CO and an adatom, a finer k-mesh than the energies' moved an energy of adsorption by up to 0.01 eV (0.6%), a wider cell (where the site was the same) by 0.01 eV (0.6%), and more held layers by 0.13 eV (7.0%), where the percentages are of those energies' mean size.", "method": "Plane-wave PAW DFT in our DFT code. rev-vdW-DF2 made the structures and vibrations, from starts that learned potentials proposed, and r²SCAN+rVV10, optB88-vdW and RPBE are single points on those structures. optB88-vdW is close kin to rev-vdW-DF2, so their agreement shows little. RPBE has no dispersion, so it binds large fragments too weakly, to the slab and to each other. A star marks what is adsorbed. Energies are electronic, with no zero-point energy unless they say so. PET-MAD ran with D3 dispersion. The slab is Ru100, with its lowest 50 atoms held, in a cell of 1.69 nm² by 25 Å, with a dipole correction. Its k-mesh is 2×2 shifted for structures and 2×2 shifted for energies, which are extrapolated from a Gaussian smearing of 0.2 eV. Each energy had a search for lower electronic states. rev-vdW-DF2's also tested for a magnet, and the other methods have spin only where it found one. In a bond or a structure the slab's atoms are marked (s) and the layer's (l), and z is from the slab's highest atom under the layer alone. Atoms count as bonded within 1.22 times the sum of their covalent radii plus 0.1 Å, and hollows of different stacking aren't told apart. Wavenumbers are with the slab held still, so by the reduced mass the stretch of a bond to one of its atoms is too low, by up to about half where that atom is much the lighter. The layer is held still too, so the stretch of a heavy atom's bond to one of its light atoms can be several times too low. The layer's copies are spectators, and whatever the equation names is added to them. Every structure has that same count, which stay whole on the slab but are arranged anew, and its energy is taken against the layer alone, as its own search arranged it, which needn't be the lowest way. What is added can squeeze the spectators into the rest of a small cell, which can cost more than on a wide face at this coverage. Only a metal atom that is added, bare or in a complex, may bond to spectators, and not if one of its ligands is their like. Any other bond to one counts as another species, and so as another step. Whether such a layer would form, or last at a process's temperature, isn't tested here.", "the_layer_alone_in_rev-vdW-DF2": {"copies_by_their_bonds": {"C to 1 Ru (×3); C to 2 Ru": 1, "C to 1 Ru (×2); C to 2 Ru (×2)": 1}}, "known_errors": ["Against 9 binding energies of H, O and small molecules on Ru, Rh and Ir, derived from measurements, the mean absolute error was 0.33 eV (29% of the mean size) in rev-vdW-DF2, 0.49 (43%) in r²SCAN+rVV10, 0.33 (29%) in optB88-vdW and 0.29 (25%) in RPBE. In rev-vdW-DF2, all of them were too strong. RPBE's error is mostly that of NH₃ and two alkanes, which it binds too weakly or not at all. In rev-vdW-DF2, 7 differences between them of over 0.2 eV (0.61 on average) were 25% off, and 100% had the right sign. So rev-vdW-DF2 missed our pass mark (0.2 eV and 25%, with differences under 50% off and 85% right in sign). Trends between faces are barely tested. No measured case had a halogen, a precursor or a large ligand, or was on Mo or a compound.", "That check is of clean faces. Among spectators only two values were checked, water's binding among O on Ru and CO's barrier to burning among O on Rh (with 0.44 of a layer, against the measured 0.5), and the mean absolute error was 0.18 eV (20% of the mean size) in rev-vdW-DF2, 0.33 (37%) in r²SCAN+rVV10, 0.18 (21%) in optB88-vdW and 0.27 (30%) in RPBE. These are too few for a pass.", "A lower arrangement may exist. A fragment that is no step's reactant has seldom had such a start.", "Of 161 random states and tops on covered faces, a search twice as long from another seed found one lower by over 0.1 eV for 29 (18%), by 1.12 eV at most, and only a higher one for 25. It found one for 1 of the 2 that had none.", "In 14 random cases with no spin in the narrower cells, VASP's r²SCAN+rVV10 gave the saddles' heights over their two ends within 0.008 eV of this program's on average (1.0% of their mean size), and 0.04 eV at worst."], "search": "The learned potential PET-MAD relaxed 66 starts, and then 32 changes to the lowest. Some were set aside, as it bonded to a spectator (6 starts); a spectator broke up (4 starts). Another learned potential relaxed the lowest again. DFT relaxed 4 of the proposed structures.", "reaction": "CH3(g) → CH3*", "its_energy_eV": {"covered": {"rev-vdW-DF2": -2.64, "r²SCAN+rVV10": -2.61, "optB88-vdW": -2.57, "RPBE": -2.09, "range": "0.55 eV, 22% of their mean size (0.07 eV without RPBE)", "signs": "agree"}, "clean": {"rev-vdW-DF2": -2.63, "r²SCAN+rVV10": -2.6, "optB88-vdW": -2.55, "RPBE": -2.11}}, "rise_from_the_clean_face_eV": {"rev-vdW-DF2": -0.01, "r²SCAN+rVV10": -0.01, "optB88-vdW": -0.02, "RPBE": 0.03, "range": "0.05 eV, of values near zero (0.01 eV without RPBE)", "signs": "too near zero to tell"}, "in_rev-vdW-DF2": {"bonded": "C to 2 Ru", "bonded_on_the_clean_face": "C to 2 Ru; H to 1 Ru", "bonds_to_the_slab_Å": {"C1–Ru(s)": [2.15, 2.35]}, "own_bonds_Å": {"C1–H2": 1.15, "C1–H3": 1.1, "C1–H4": 1.1}, "bader_charge_e": -0.3, "bader_charges_e": {"C1": -0.33, "H2": -0.03, "H3": 0.03, "H4": 0.03}, "work_function_eV": {"the_layer_alone": 4.11, "with_it": 4.06}, "wavenumbers_cm-1": "90 189 222 427 556 599 1198 1270 1386 2515 2929 3001", "to_the_nearest_spectators_Å": ["H2–H(l) 2.60", "H3–H(l) 3.36"], "structure_Å": "C1 0.00 0.00 1.63; H2 0.61 -0.95 1.80; H3 0.47 0.72 2.32; H4 -1.02 -0.26 1.96; Ru(s) -0.22 1.17 -0.15; Ru(s) 0.99 -1.14 -0.18; H(l) 1.38 -3.37 2.39; H(l) 3.79 1.19 2.10"}, "notes": ["Some of the clean face's values are from a cell of another width."], "run_times": ["a search for a fragment's layers with the learned potential PET-MAD (180 atoms): 2,942 s on 16 vCPUs (AMD EPYC).", "anneals by molecular dynamics, and relaxations with a learned potential, and not DFT (132 atoms): 115 s on one shared H100.", "relaxations with a learned potential, and not DFT, 2 runs (132 to 136 atoms): 2 s each on one shared H100.", "rev-vdW-DF2 relaxation of a slab in our DFT code, 8 runs (132 to 136 atoms): 190 to 1,554 s each on 16 vCPUs (AMD EPYC, Intel Xeon).", "rev-vdW-DF2 single point on a slab in our DFT code, with a search for lower electronic states, 3 runs (132 to 136 atoms): 56 to 1,329 s each on 16 vCPUs (AMD EPYC, Intel Xeon).", "a search for a fragment's poses with the learned potential PET-MAD (104 atoms): 261 s on 16 vCPUs (Intel Xeon).", "a search for a fragment's poses among spectators with the learned potential PET-MAD (136 atoms): 540 s on 16 vCPUs (Intel Xeon).", "r²SCAN+rVV10 single point on a slab in our DFT code, with a search for lower electronic states, 2 runs (132 to 136 atoms): 312 to 345 s each on 16 vCPUs (AMD EPYC).", "optB88-vdW single point on a slab in our DFT code, with a search for lower electronic states, 2 runs (132 to 136 atoms): 97 to 203 s each on 16 vCPUs (AMD EPYC, Intel Xeon).", "RPBE single point on a slab in our DFT code, with a search for lower electronic states, 2 runs (132 to 136 atoms): 42 to 76 s each on 16 vCPUs (AMD EPYC, Intel Xeon).", "rev-vdW-DF2 force constants of an adsorbate by finite differences in our DFT code (136 atoms): 1,107 s on 16 vCPUs (AMD EPYC)."]}